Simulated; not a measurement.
{"formula": "C11H15N3O3", "space_group": "P2_1", "property": "orbital make-up of the electronic states", "method": {"name": "r²SCAN+rVV10, with Löwdin's projections of the states", "program": "our DFT code", "known_error": "In our tests on 61 crystals, our DFT code and VASP agreed within 0.05 eV on a centre and 1 point on a share nine times in ten, but another choice of orbitals often changes a share by 10 to 60% of itself, and typically moves a centre by 0.1 eV, or by 0.3 for an early metal's d and 0.7 for a metal's p."}, "notes": ["Our DFT code projects the states on free atoms' orbitals, made orthogonal by Löwdin's method, and our own script averages over energy, so counts and shares are approximate.", "A shell's centre is the mean energy of the middle 80% of its filled states, over all its element's atoms, and its marks are the means around their 10% and 90% points. Its count includes its share of the bonds, so a formally empty shell has one too.", "What a shell has below the lowest energy that is counted, as in the 2s bands of N, O and F, is left out, so its count can be short.", "Energies are from the valence-band top, and states are counted down to −12 eV. A shell may have gaps between its marks, so its centre is a mean and needn't be a level. Weight in a distant band can pull a mark far out, and the centre too.", "The shares of the highest filled and the lowest empty state are means over any states that are degenerate with them. Those within 0.3 eV can differ, since a flatter band nearby can outweigh that state.", "The rest of the states lies in shells that aren't named, such as most elements' outer s, or in no orbital, as between the atoms.", "The remaining notes are on the crystal's structure and ground state.", "In a crystal of molecules, the gap in r²SCAN+rVV10 was typically 35 to 45% narrower than by G₀W₀ in our tests."], "structure": {"cell": {"a": 7.731, "b": 7.178, "c": 10.262, "beta": 104.8}, "sites": [["C", "2a", 0.0056, -0.0066, 0.0122], ["C", "2a", 0.0258, 0.0634, 0.1427], ["C", "2a", 0.1133, 0.7462, 0.6921], ["C", "2a", 0.1218, 0.6423, 0.8211], ["C", "2a", 0.156, 0.5, 0.0817], ["C", "2a", 0.1897, 0.7608, 0.4784], ["C", "2a", 0.2358, 0.4667, 0.6056], ["C", "2a", 0.2853, 0.6457, 0.9148], ["C", "2a", 0.3086, 0.5733, 0.047], ["C", "2a", 0.377, 0.1606, 0.8969], ["C", "2a", 0.4889, 0.5153, 0.2749], ["H", "2a", 0.1207, 0.9353, 0.9855], ["H", "2a", 0.1192, 0.6866, 0.3873], ["H", "2a", 0.1632, 0.4498, 0.1823], ["H", "2a", 0.1346, 0.8995, 0.4803], ["H", "2a", 0.1852, 0.3903, 0.6796], ["H", "2a", 0.1866, 0.4002, 0.5076], ["H", "2a", 0.2556, 0.1173, 0.8236], ["H", "2a", 0.3313, 0.7734, 0.4798], ["H", "2a", 0.3822, 0.4635, 0.6352], ["H", "2a", 0.3661, 0.1177, 0.9965], ["H", "2a", 0.3975, 0.7071, 0.8854], ["H", "2a", 0.3899, 0.3123, 0.8952], ["H", "2a", 0.3715, 0.0291, 0.6704], ["H", "2a", 0.4075, 0.6035, 0.3226], ["H", "2a", 0.4479, 0.3704, 0.2815], ["O", "2a", 0.0684, 0.912, 0.6864], ["O", "2a", 0.2214, 0.1379, 0.3447], ["O", "2a", 0.324, 0.9857, 0.1973], ["N", "2a", 0.1715, 0.6582, 0.5959], ["N", "2a", 0.1989, 0.0613, 0.2333], ["N", "2a", 0.4708, 0.5711, 0.1357]], "relaxed_in": "r²SCAN+rVV10", "starting_structure": "a measured one from the Crystallography Open Database"}, "values": {"filled_shells": {"C 2p": {"electrons_per_atom": 2.8, "centre_eV": -5.39, "lower_mark_eV": -9.3, "upper_mark_eV": -2.0}, "H 1s": {"electrons_per_atom": 0.7, "centre_eV": -5.54, "lower_mark_eV": -9.4, "upper_mark_eV": -3.1}, "O 2p": {"electrons_per_atom": 4.5, "centre_eV": -3.52, "lower_mark_eV": -8.3, "upper_mark_eV": -1.0}, "N 2p": {"electrons_per_atom": 2.6, "centre_eV": -5.63, "lower_mark_eV": -8.5, "upper_mark_eV": -0.4}}, "shares_within_0.3_eV_of_the_valence_band_top_percent": {"C 2p": 43, "N 2p": 37, "O 2p": 10, "H 1s": 9, "the rest": 2}, "shares_within_0.3_eV_of_the_conduction_band_bottom_percent": {"O 2p": 38, "N 2p": 32, "C 2p": 25, "H 1s": 2, "the rest": 3}, "shares_of_the_highest_filled_state_percent": {"C 2p": 44, "N 2p": 36, "O 2p": 10, "H 1s": 9, "the rest": 1}, "shares_of_the_lowest_empty_state_percent": {"O 2p": 38, "N 2p": 31, "C 2p": 25, "H 1s": 2, "the rest": 3}}, "ground_state": {"method": "r²SCAN+rVV10", "program": "our DFT code", "energy_above_hull_meV_per_atom": 278, "magnetic_order": "none"}, "notes_on_the_results": {"notes": ["The remaining notes are on the crystal's structure and ground state.", "Its volume ends 6% smaller than in the measured structure from which it began. The calculation leaves out thermal and zero-point expansion."]}, "run_times": {"this_property": ["Our DFT code, r²SCAN+rVV10 single point with density of states (64 atoms, 48 k-points, 384-point k-mesh for the density of states): 3.5 min on 16 vCPUs (Intel Xeon)."]}}